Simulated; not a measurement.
{"formula": "VAgSb", "space_group": "P4/nmm", "property": "optical response and colour of a metal", "method": {"name": "r²SCAN", "program": "dft", "known_error": "In our tests on 21 metals, its reflectance near 633 nm missed the measured one by 4 percentage points in the median, but by 19 to 28 in copper, TiN and AuAl₂, and in an earlier test by 38 in VN."}, "notes": ["The spectrum is that of independent particles, without local fields or spin–orbit coupling. The free electrons' damping isn't calculated, but taken as 0.1 eV. The transitions between bands are smeared by 0.1 eV, and their lifetimes, which would smooth peaks and dips, are left out.", "A reflectance is a flat surface's at normal incidence, and the colour is that of its mirror reflection in daylight. They and ε are means over polarisations. The film is free-standing and has that mean ε, and the sunlight is AM1.5G. The sphere is far smaller than the wavelength, and a value for a range is a mean over photon energy. The dip is the lowest clear local minimum from 390 to 750 nm, and its place is only rough.", "r²SCAN puts the filled d bands of Ag too high, so any transitions from them begin too low, in a true metal by some tenths of an eV. These are the figures of the magnetic order that is given, and can change much with that order. The plasma energy and colour can be far off if the moments are false.", "The lowest plasmon is taken as the first energy at which ε₁ rises through zero with an ε₂ under 2, or under 5 if that zero is sharp. The strongest peak of energy loss can lie far higher. Over 8 eV ε₁ often grazes zero, so the plasmon can be many eV wide, and another zero could have counted. Its energy hasn't been tested against measurement.", "The remaining notes are on the crystal's structure and ground state.", "r²SCAN can give a metal moments that are too large, or that the real one lacks, and can choose the wrong order."], "structure": {"origin_choice": 2, "cell": {"a": 3.225, "c": 11.857}, "sites": [["V", "2c", 0.25, 0.25, 0.0534], ["Ag", "2c", 0.25, 0.25, 0.5701], ["Sb", "2c", 0.25, 0.25, 0.8079]], "relaxed_in": "r²SCAN", "starting_structure": "a calculated one from the Alexandria database"}, "values": {"unscreened_plasma_energy_of_free_electrons_eV": 3.47, "least_unscreened_plasma_energy_over_polarisations_eV": 0.89, "polarisation_of_plasmon_and_onset": "across c", "lowest_plasmon_eV": 14.89, "interband_onset_eV": null, "reflectance_percent": {"450 nm": 50, "550 nm": 50, "633 nm": 48, "650 nm": 49}, "permittivity_at_633_nm": {"ε1": 3.1, "ε2": 17}, "dip_in_reflectance": {"wavelength_nm": 600, "reflectance_percent": 46}, "interband_ε2": {"0.5 eV": 46, "0.75 eV": 20, "1 eV": 31, "1.25 eV": 27, "1.5 eV": 23, "2 eV": 16, "3 eV": 16, "5 eV": 8.3}, "colour_CIELAB": {"L*": 75, "a*": -3, "b*": -1, "C*": 3}, "sunlight_absorbed_by_an_opaque_piece_percent": 46, "daylight_through_a_10_nm_film_percent": 24, "width_of_hyperbolic_range_eV": 0.0, "absorption_of_a_small_sphere_in_water_um2_per_um3": {"400 to 700 nm": 13, "700 to 1350 nm": 5.2}, "mean_interband_ε2_from_800_to_2500_nm": 27}, "ground_state": {"method": "r²SCAN", "program": "dft", "energy_above_hull_meV_per_atom": 163, "magnetic_order": "antiferromagnetic"}, "notes_on_the_results": {"notes": ["The free electrons' plasma energy is 3.47 eV (4.2 across c and 0.9 along c). The plasmon is given for light polarised across c, where the crystal conducts best. That polarisation's ε₁ first rises through zero at 0.87 eV, but with an ε₂ of 24 that is too damped to count as a plasmon. The lowest zero that is sharp, or has little loss, is the plasmon at 14.89 eV.", "Up to 8 eV, the mean ε₂ of the transitions between bands has a local peak of 34 at 1.1 eV. For light polarised across c, the ε₂ of the transitions between bands is already over 1 at 0.3 eV, the lowest energy that is looked at, so no onset is given. A clear window, in which it stays under 1 just above the plasmon, is looked for only where the plasmon lies under 5 eV.", "The absorption of a small sphere of it in water has no strong, clear peak between 0.5 and 5 eV, but rises to 67 μm² per μm³ by 5 eV. The sphere's plasmon needs ε₁ near −3.5 and a small ε₂.", "From 3.58 eV to 4.58 eV, ε₁ is negative for one polarisation and positive for another, and that is the widest of several such stretches. But to count as hyperbolic it has to be larger in size than ε₂ in both, and no such range is 0.05 eV wide. Within that stretch it comes nearest at 4.04 eV, where ε is −4.8 + 13i across c and 1.6 + 12i along c."]}, "run_times": {"this_property": ["r²SCAN single point with independent-particle optics (6 atoms, 726 k-points, 363-point k-mesh for the optics, 94 bands, k·p interpolation between the k-points, spin-polarised): 2.8 min on 4 vCPUs (Intel Xeon)."]}}